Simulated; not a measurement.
{"formula": "Mg3CdTe4", "space_group": "P-43m", "property": "a dopant's or impurity's charge states, levels and formation energy", "of": {"defect": "Ca on Cd's site"}, "series": ["Guests on Cd's site in Mg3CdTe4 (P-43m)", "Ca on Cd's site in different crystals"], "results": {"r²SCAN+rVV10": {"method": {"name": "r²SCAN+rVV10 supercell at one k-point, searched from several starting structures in PBEsol, corrected for its size, and set against HSE06's band edges, with the energies of the states that are stable or nearly so from a larger supercell of 96 atoms", "program": "VASP 6.6.1 for the supercells and the alignment of the band edges, and our DFT code for the host's permittivities, gap in HSE06 and competing phases, with our own scripts for the search, the relaxations and the size correction", "known_error": "As it's run here, against 16 measured levels of s and p elements on a site (12 in Si or Ge), this method was 0.09 eV off on average, or 7% of the gap (34% at worst), where guessing mid-gap is 31% off. That passed our mark. It gave no value for 2 more. The tests of the method as it's run here weren't blind: the calculation, and our rules for which values count, were refined after results on those cases had been seen, though nothing was fitted to them. Formation energies were checked only for 8 interstitial 3d metals in Si, and were 0.43 eV (16%) from measured ones on average, and mostly too low.", "formation_energies": "They are VASP's, all lowered by 0.01 eV, which is our DFT code's difference from it on single points at a charge of 0, each with its own elements. That is because VASP's PAW files here are lighter."}, "values": {"host_band_gap_in_HSE06_eV": 2.75, "stable_charges": [0], "transition_levels": [], "formation_energy_with_fermi_level_at_valence_band_top_eV": {"+2": 1.69, "0": 0.86}, "formation_energy_with_fermi_level_in_mid_gap_eV": 0.86, "growth_for_these_energies": {"favours_the_defect": "most", "chemical_potentials_from_elements_at_0_K_eV": {"Ca": -2.79, "Cd": 0.0}, "in_equilibrium_with": ["solid CdTe from the Materials Project", "solid CaTe from the Materials Project"]}}, "bader_charges": {"method": "Bader's partition of r²SCAN+rVV10's density in our DFT code, on VASP's structures and spins, in units of e. They are usually much smaller than formal charges.", "by_the_cell's_charge": {"0": {"guest": 1.47, "atom_that_it_replaces": 0.62, "nearest_neighbours": [{"element": "Te", "count": 4, "mean_charge": -1.57, "in_the_perfect_crystal": -1.36}]}}}, "second_code": {"method": "Our DFT code repeated the stable states in r²SCAN+rVV10 as single points on VASP's structures and spins, with its own PAW files and its own energies of the elements. It then searched each for a lower electronic state, with the spin free and the atoms held. The structures, the band edges, any change in a larger supercell and any hydrogen-like estimate are taken from the first calculation, so those aren't checked.", "formation_energy_from_the_elements_in_mid_gap": {"VASP_eV": -1.92, "dft_eV": -1.93, "difference_as_percent": -0.6}, "search_by_charge": {"0": "It found no state more than 0.05 eV lower."}}}, "HSE06": {"method": {"name": "HSE06 supercell at one k-point, with the atoms relaxed from where r²SCAN+rVV10 left them after a search in PBEsol, and corrected for its size, with r²SCAN+rVV10's changes of energy in a larger supercell of 96 atoms", "program": "Our DFT code, after the semilocal runs in VASP 6.6.1, with our own scripts for the search, the relaxations and the size correction", "known_error": "As it's run here, against 18 measured levels of s and p elements on a site (13 in Si or Ge), this method was 0.08 eV off on average, or 9% of the gap (36% at worst), and mostly too high, where guessing mid-gap is 32% off. That passed our mark. The tests of the method as it's run here weren't blind: the calculation, and our rules for which values count, were refined after results on those cases had been seen, though nothing was fitted to them."}, "values": {"host_band_gap_eV": 2.75, "stable_charges": [0], "transition_levels": []}}, "DD-RSH-CAM": {"method": {"name": "DD-RSH-CAM supercell at one k-point, with the atoms relaxed from where r²SCAN+rVV10 left them after a search in PBEsol, and corrected for its size, with r²SCAN+rVV10's changes of energy in a larger supercell of 96 atoms", "program": "Our DFT code, after the semilocal runs in VASP 6.6.1, with our own scripts for the search, the relaxations and the size correction", "known_error": "As it's run here, against 16 measured levels of s and p elements on a site (13 in Si or Ge), this method was 0.10 eV off on average, or 10% of the gap (42% at worst), and mostly too high, where guessing mid-gap is 31% off. That passed our mark. It gave no value for 2 more. The tests of the method as it's run here weren't blind: the calculation, and our rules for which values count, were refined after results on those cases had been seen, though nothing was fitted to them."}, "values": {"host_band_gap_eV": 3.36, "stable_charges": [0], "transition_levels": []}}}, "agreement": "The functionals r²SCAN+rVV10, HSE06 and DD-RSH-CAM agree that this defect stays neutral, with no donor or acceptor level. These results aren't independent: the hybrids start from r²SCAN+rVV10's structures and spins, or from each other's, and try no other charge, and r²SCAN+rVV10 takes HSE06's band edges.", "formation_energy_from_the_elements_in_mid_gap": {"about": "The guest comes from its element at 0 K, and any atom that it replaces returns to its own, so no compound limits their chemical potentials. The Fermi level is in the middle of HSE06's gap, and each method has its own lowest charge there. The elements have r²SCAN's structures and magnetic orders in each method, but for weak moments and moves worth under 0.05 eV, and any change that r²SCAN found in a larger supercell is added in each. Unless it's noted otherwise, the r²SCAN and rev-vdW-DF2 values are VASP's, shifted by our DFT code's difference from it on single points in r²SCAN. The HSE06 value comes from the same code and supercells as its levels, with no dispersion forces. The rev-vdW-DF2 value comes from single points in VASP on r²SCAN's structures and spins, at each charge within 0.5 eV of the lowest in r²SCAN. HSE06's and rev-vdW-DF2's formation energies haven't been checked against measurements.", "r²SCAN+rVV10": {"program": "VASP, shifted towards our DFT code", "charge": 0, "energy_eV": -1.93}, "HSE06": {"program": "our DFT code", "charge": 0, "energy_eV": -1.74, "by_charge_with_fermi_level_at_valence_band_top_eV": {"0": -1.74}}, "rev-vdW-DF2": {"program": "VASP, shifted towards our DFT code", "charge": 0, "energy_eV": -1.76}, "agreement": {"on_the_sign": "they agree", "spread_eV": 0.19, "spread_as_percent_of_the_mean_size": 10}}, "explaining_quantities": {"about": "These are for the first supercell, and the charges that came out stable, except those whose energy is only an estimate. Each functional relaxes from the last one's structure, and stops once it's predicted to gain under 8 meV more (16 in r²SCAN, after its first step), so distances may be a few hundredths of an Å off its own minimum, or still the last one's. One k-point can split bonds that should be equal, by as much as 6% for a soft centre in a narrow gap, and so a splitting of that size doesn't show a real distortion. A guest's move off its site may be false too. Orbitals are Kohn–Sham ones at the supercell's one k-point, which misses the band edges, and count from that functional's own valence-band top with no correction for the cell's charge, so they aren't transition levels. The nearest atoms needn't all be bonded.", "host_band_edges_on_r²SCAN+rVV10's_structure_with_the_mean_potentials_aligned": {"r²SCAN+rVV10": {"valence_band_top_eV": 0.0, "conduction_band_bottom_eV": 2.4}, "HSE06": {"valence_band_top_eV": -0.29, "conduction_band_bottom_eV": 2.46}}, "host_static_permittivity_in_r²SCAN_principal_values": [7.9, 7.9, 7.9], "r²SCAN+rVV10": {"moments_and_shares": "within VASP's atomic spheres", "nearest_atoms_of_the_replaced_atom_Å": {"Te": [2.83, 2.83, 2.83, 2.83]}, "by_charge": {"0": {"no_atom_moved_in_this_functional": true, "nearest_atoms_Å": {"Te": [3.01, 3.01, 3.01, 3.01]}, "guest_off_its_site_Å": 0.01, "largest_move_of_a_host_atom_Å": 0.18, "the_cell's_moment_μB": 0, "highest_filled_orbital": {"eV": -0.27, "percent_on_the_guest": 1}, "lowest_empty_orbital": {"eV": 3.23, "percent_on_the_guest": 3}}}}, "HSE06": {"moments_and_shares": "Hirshfeld's and Voronoi's, in our DFT code", "nearest_atoms_of_the_replaced_atom_Å": {"Te": [2.83, 2.83, 2.83, 2.83]}, "by_charge": {"0": {"no_atom_moved_in_this_functional": true, "nearest_atoms_Å": {"Te": [3.01, 3.01, 3.01, 3.01]}, "guest_off_its_site_Å": 0.01, "largest_move_of_a_host_atom_Å": 0.18, "the_cell's_moment_μB": 0, "highest_filled_orbital": {"eV": -0.29, "percent_on_the_guest": 1}, "lowest_empty_orbital": {"eV": 3.68, "percent_on_the_guest": 2}}}}, "DD-RSH-CAM": {"moments_and_shares": "Hirshfeld's and Voronoi's, in our DFT code", "nearest_atoms_of_the_replaced_atom_Å": {"Te": [2.84, 2.84, 2.84, 2.84]}, "by_charge": {"0": {"no_atom_moved_in_this_functional": true, "nearest_atoms_Å": {"Te": [3.02, 3.02, 3.02, 3.02]}, "guest_off_its_site_Å": 0.01, "largest_move_of_a_host_atom_Å": 0.18, "the_cell's_moment_μB": 0, "highest_filled_orbital": {"eV": -0.3, "percent_on_the_guest": 1}, "lowest_empty_orbital": {"eV": 4.31, "percent_on_the_guest": 2}}}}}, "structure": {"host": {"relaxed_in": "r²SCAN+rVV10", "relaxed_by": "our DFT code", "cell": {"a": 6.458}, "sites": [["Mg", "3c", 0, 0.5, 0.5], ["Cd", "1a", 0, 0, 0], ["Te", "4e", 0.2529, 0.2529, 0.2529]], "starting_structure": "an ordered model of a disordered alloy, made by putting other elements into a structure from the Materials Project or the Crystallography Open Database and relaxing it with the learned potential PET-OMat"}, "defect_in_r²SCAN+rVV10": {"supercell_vectors_Å": [[6.458, -6.458, 6.458], [6.458, -6.458, -6.458], [6.458, 12.917, 0.0]], "the_16_nearest_atoms_from_the_guest_by_charge_Å": {"0": [["Te", 1.74, 1.74, 1.73], ["Te", -1.73, 1.73, -1.75], ["Te", -1.74, -1.75, 1.72], ["Te", 1.72, -1.75, -1.75], ["Mg", -3.27, 3.25, -0.02], ["Mg", -3.26, -0.02, 3.26], ["Mg", 3.26, 0.01, 3.26], ["Mg", 3.27, 3.26, 0.0], ["Mg", 3.26, -3.26, -0.02], ["Mg", 3.25, -0.02, -3.28], ["Mg", 0.01, 3.27, 3.27], ["Mg", -0.02, -3.27, 3.26], ["Mg", -0.01, 3.27, -3.28], ["Mg", -3.27, 0.0, -3.28], ["Mg", -3.27, -3.28, 0.0], ["Mg", 0.0, -3.28, -3.28]]}}}, "notes": {"on all the methods": ["Charges from +4 to −2 were calculated, in a supercell of 48 atoms whose images lie 11.2 Å apart. There, at one mean-value k-point, away from Γ, VASP relaxed 29 defect structures with PBEsol, and then, with r²SCAN+rVV10, the best at each charge that the defect held. A relaxation stops, often at its first step in the second functional, once it is predicted to gain under 4 meV more in the first or 8 meV in the second (16 after its first step), and that gain is counted. One that runs out of steps may have up to 50 meV left. The size correction (after Kumagai and Oba) uses a static permittivity of 7.9. Of the structures in PBEsol, 4 began from random distortions, at a charge of 0. Where PBEsol left other forms near the best there, the lowest few were relaxed in r²SCAN+rVV10 too. Last, three in PBEsol began from the best structure of a nearby charge. That stage found no clearly lower state that is counted.", "An electron that might trap itself beside it wasn't sought.", "Only the nearest neighbours are listed, so longer bonds may be left out.", "Every value leaves out spin–orbit coupling, which in r²SCAN+rVV10 narrows the host's gap by 0.26 eV (11%).", "The host was relaxed with its symmetry kept. On a coarser k-mesh that both codes took, VASP's gap with the supercell's PAW files differs from our DFT code's in HSE06 by −0.081 eV (−3.0%), and in DD-RSH-CAM by −0.085 eV (−2.5%). The conduction-band bottom is set by our DFT code's gap, so depths below it from VASP's cells would change by as much against VASP's own.", "DD-RSH-CAM's share of exact exchange comes from the electronic permittivity in r²SCAN, and wasn't made self-consistent. Fitted to the screening in the random-phase approximation on r²SCAN's bands, its inverse range is 1.11 Å⁻¹.", "The search can still miss a lower structure. In 91 settled defects of a random sample, twelve further random starting structures at each charge that they held lowered the least energy at some Fermi level by over 0.1 eV in 11, in r²SCAN's first supercell. The median of those falls was 0.4 eV (17% of the gap), and the largest 1.9 eV. Counting unstable charges too, 27 of 424 states fell by over 0.1 eV. This record's values include no such further random structures.", "To scale any error here, 0.1 eV is 3.6% of this crystal's gap in HSE06. The tests and other runs of ours that the methods' notes cite mostly used earlier builds of the programs."], "on r²SCAN+rVV10": ["Aligned by the mean electrostatic potential, HSE06's valence-band top lies 0.29 eV below r²SCAN+rVV10's, and its conduction-band bottom 0.06 eV above r²SCAN+rVV10's, whose gap is 2.40 eV with the supercell's settings. Unless it is said below, a deep level stays put while those edges move, so its depth changes by that edge's shift.", "With r²SCAN+rVV10, VASP also relaxed the states that are stable or nearly so in a larger supercell, of 96 atoms whose images lie 15.8 Å apart, and corrected them likewise. That changed their energies by 0.00 eV at 0. The results include those changes, while the structures are the first cell's. Any other charge takes the change of the nearest one that was repeated. Counting from the valence-band top, the first cell alone gave no level in the gap.", "The defect is neutral at every Fermi level, with no level in the gap. No positive state was found to be stable in the gap (though the crossing (+2/0) lies only 0.41 eV inside the valence band).", "At a charge of 0, it has 4 Te at 3.01 Å, where Cd had 4 Te at 2.83 Å.", "These energies put the crystal 1 meV per atom above its competing phases of other formulas, which is within the functional's error, so it is taken as level with them, which narrows the chemical potentials' range or fixes them.", "With the Fermi level at the valence-band top, the formation energy is 3.75 eV at a charge of +4 and 2.26 eV at +3. By these runs those charges are never stable, and in a larger cell the defect may not keep them.", "HSE06 often makes so wide a gap too narrow, by a few tenths of an eV or, in the widest, by over 2 eV, so levels may lie further from one edge or both than is given, and one just inside the true gap may be missed. The edges' error also passes into the formation energies of charged states, and of those with a shallow or localised carrier.", "The chemical potentials rest on energies at 0 K in r²SCAN+rVV10, by our DFT code, of the elements, the host and any competing phases, each relaxed within its symmetry and searched for lower magnetic states in small cells. Those phases were picked from lists of known and predicted crystals by earlier calculations and learned potentials' estimates, so one may have been missed. Unmeasured cells that seem to be only the host with a little of the guest weren't counted.", "The formation energy depends only on the difference between the two chemical potentials, and other pairs may give the same."], "on HSE06": ["Our DFT code then relaxed the perfect cell and four of the defect's structures in HSE06, on the same lattice but without dispersion forces. The perfect cell's atoms hardly moved. The valence-band top and the gap of 2.75 eV are HSE06's by our DFT code for the crystal's own cell, whose atoms were relaxed likewise, but on a k-mesh and with its symmetry kept. That hardly changed the gap.", "At each structure's end our DFT code searched for a lower electronic state, with the net spin free. The atoms were held in that search, so it can miss a state that is lower only once they have moved. At a charge of +4 the state that counts is that search's, with opposed moments and no net spin, and lies 0.27 eV below the state with no net spin from which the search began, which is part of its gain on relaxing.", "With r²SCAN+rVV10, VASP also relaxed the states that are stable or nearly so in a larger supercell, of 96 atoms whose images lie 15.8 Å apart, and corrected them likewise. That changed their energies by 0.00 eV at 0. HSE06 wasn't run in that cell, and its energies at those charges are given the same changes. Any other charge takes the change of the nearest one that was repeated.", "The defect is neutral at every Fermi level, with no level found in the gap. No positive state was found to be stable in the gap (though the crossing (+2/0) lies only 0.34 eV inside the valence band). No negative state was found to be stable in the gap.", "Counting from the valence-band top, the study from r²SCAN+rVV10's energies, in the same gap, has no level in the gap.", "At a charge of 0, it has 4 Te at 3.01 Å, where Cd had 4 Te at 2.83 Å.", "At a charge of +2 it can rearrange, but the best such structure that was found misses being stable by 0.68 eV where it comes nearest: it has 4 Te at 2.93 to 3.10 Å, where Cd had 4 Te at 2.83 Å, and lies 0.8 Å off the site, and 2 Te atoms have moved 1.0 Å off their sites, and two Te have formed a bond of 2.79 Å.", "The defect's own relaxation in HSE06 gained 0.29 eV at +4, 0.02 eV at +3, 0.01 eV at +2 and 0.00 eV at 0.", "HSE06 often makes so wide a gap too narrow, by a few tenths of an eV or, in the widest, by over 2 eV, so levels may lie further from one edge or both than is given, and one just inside the true gap may be missed."], "on DD-RSH-CAM": ["Our DFT code then relaxed the perfect cell and four of the defect's structures in DD-RSH-CAM, on the same lattice but without dispersion forces. The perfect cell's atoms moved by up to 0.01 Å, which gained 0.00 eV, and the defect's structures were given the same moves beforehand. The valence-band top and the gap of 3.36 eV are DD-RSH-CAM's by our DFT code for the crystal's own cell, whose atoms were relaxed likewise, but on a k-mesh and with its symmetry kept. That narrowed the gap by 0.01 eV. DD-RSH-CAM's share of exact exchange falls from 100% at short range to 18% at long range, which is the inverse of the crystal's electronic permittivity, and is half way between at 0.4 Å.", "At each structure's end our DFT code searched for a lower electronic state, with the net spin free. The atoms were held in that search, so it can miss a state that is lower only once they have moved. At a charge of +4 the state that counts is that search's, with opposed moments and no net spin, and lies 0.38 eV below the state with no net spin from which the search began, which is part of its gain on relaxing.", "With r²SCAN+rVV10, VASP also relaxed the states that are stable or nearly so in a larger supercell, of 96 atoms whose images lie 15.8 Å apart, and corrected them likewise. That changed their energies by 0.00 eV at 0. DD-RSH-CAM wasn't run in that cell, and its energies at those charges are given the same changes. Any other charge takes the change of the nearest one that was repeated.", "The defect is neutral at every Fermi level, with no level found in the gap. No positive state was found to be stable in the gap (though the crossing (+2/0) lies only 0.06 eV inside the valence band). No negative state was found to be stable in the gap.", "Counting from the valence-band top, the study from r²SCAN+rVV10's energies, in HSE06's gap of 2.8 eV, has no level in the gap.", "At a charge of 0, it has 4 Te at 3.02 Å, where Cd had 4 Te at 2.84 Å.", "At a charge of +2 it can rearrange, but the best such structure that was found misses being stable by 0.13 eV where it comes nearest: it has 4 Te at 2.93 to 3.10 Å, where Cd had 4 Te at 2.84 Å, and lies 0.7 Å off the site, and 2 Te atoms have moved 1.0 Å off their sites, and two Te have formed a bond of 2.79 Å.", "The defect's own relaxation in DD-RSH-CAM gained 0.41 eV at +4, 0.03 eV at +3, 0.03 eV at +2 and 0.00 eV at 0."]}, "run_times": ["HSE06 single point, with a search for lower states, in our DFT code (48 atoms): 160 s on 8 vCPUs (AMD EPYC).", "HSE06 relaxation, with a search for lower states, in our DFT code, 6 runs (48 atoms): 78 to 1,515 s each on 8 vCPUs (AMD EPYC, Intel Xeon).", "HSE06 band edges of the host in our DFT code (8 atoms): 6 s on 16 vCPUs (AMD EPYC).", "HSE06 relaxation of the host's own cell in our DFT code (8 atoms): 12 s on 8 vCPUs (Intel Xeon).", "HSE06 band edges of the host in our DFT code (8 atoms): 13 s on 8 vCPUs (Intel Xeon).", "DD-RSH-CAM single point, with a search for lower states, in our DFT code (48 atoms): 216 s on 8 vCPUs (AMD EPYC).", "DD-RSH-CAM relaxation, with a search for lower states, in our DFT code, 6 runs (48 atoms): 153 to 2,700 s each on 8 vCPUs (AMD EPYC, Intel Xeon).", "DD-RSH-CAM band edges of the host in our DFT code (8 atoms): 9 s on 16 vCPUs (AMD EPYC).", "DD-RSH-CAM relaxation of the host's own cell in our DFT code (8 atoms): 51 s on 8 vCPUs (Intel Xeon).", "DD-RSH-CAM band edges of the host in our DFT code (8 atoms): 52 s on 8 vCPUs (Intel Xeon).", "HSE06 single point of a reference in our DFT code, 2 runs (1 to 2 atoms): 12 to 17 s each on 8 vCPUs (AMD EPYC).", "r²SCAN+rVV10 single point, with a search for lower states, in our DFT code, 2 runs (48 atoms): 109 to 113 s each on 8 vCPUs (Intel Xeon).", "r²SCAN+rVV10 single point of a reference in our DFT code, 2 runs (1 to 2 atoms): 3 to 4 s each on 8 vCPUs (AMD EPYC)."]}